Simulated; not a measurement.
{"formula": "Pb(OH)Cl", "space_group": "C2/m", "property": "dielectric response", "method": {"name": "r²SCAN perturbation theory for the field, and r²SCAN+rVV10 finite displacements for the vibrations, at 0 K", "program": "dft", "known_error": "In our tests of r²SCAN on salts of Pb or Bi, without spin–orbit coupling, the static permittivity was typically 17% from the measured one and up to 68% (12 crystals), and no electronic permittivity under 10 was compared with a measurement, but no tested crystal was molecular or hydrogen-bonded."}, "notes": ["Harmonic stretches of bonds to H lie several per cent above the real ones.", "Any group that turns in the real crystal, and would add to the static permittivity, is held here in one orientation.", "The indices and the reflectance, at normal incidence, hold well below the gap and above the vibrations, and the polarisability is by Clausius and Mossotti's relation. A single permittivity is a mean over directions, and the single index and the reflectance follow from the mean electronic permittivity. The principal indices are listed lowest first, and the birefringence is their spread.", "Tensors have x along a and y in the plane of a and b, and a Born tensor is that of the atom at its site's listed position, with a row for each direction of the field.", "The listed frequencies are harmonic, at Γ and transverse, with each degenerate set given once. Stability away from Γ wasn't calculated.", "The remaining notes are on the crystal's structure and ground state.", "The gap in r²SCAN+rVV10 is typically 20 to 30% too narrow, by our tests.", "With spin–orbit coupling a gap in r²SCAN+rVV10 is usually too narrow, so it needn't be nearer the real one than the gap without."], "values": {"static_permittivity": 20.4, "electronic_permittivity": 4.32, "ionic_permittivity": 16.1, "refractive_index": 2.08, "principal_refractive_indices": [1.996, 2.083, 2.15], "birefringence": 0.154, "reflectance_below_the_gap": 0.123, "electronic_polarisability_Å3_per_formula_unit": 8.65, "static_permittivity_tensor": [[18.7, 0, 1.7], [0, 26.8, 0], [1.7, 0, 15.7]], "electronic_permittivity_tensor": [[4.62, 0, 0.02], [0, 4.34, 0], [0.02, 0, 3.99]], "born_charges_e": [{"site": "Pb", "mean": 3.32, "tensor": [[3.16, 0, 0.01], [0, 3.64, 0], [-0.1, 0, 3.15]]}, {"site": "O", "mean": -1.95, "tensor": [[-1.17, 0, 0], [0, -2.48, 0], [0.19, 0, -2.21]]}, {"site": "H", "mean": 0.39, "tensor": [[0.45, 0, -0.11], [0, 0.45, 0], [-0.12, 0, 0.28]]}, {"site": "Cl", "mean": -1.75, "tensor": [[-2.44, 0, 0.1], [0, -1.6, 0], [0.03, 0, -1.22]]}], "infrared_active_frequencies_cm-1": [78, 85, 113, 246, 291, 319, 613, 677, 3720], "permittivity_that_each_adds": [3.84, 6.58, 4.14, 0.69, 0.09, 0.4, 0.22, 0.1, 0.01], "other_optical_frequencies_cm-1": [46, 55, 86, 109, 114, 138, 288, 294, 333, 579, 742, 3721], "highest_polar_longitudinal_frequency_cm-1": 3726}, "measured": ["Measured on PbClOH (Pnma): highest zone-centre phonon 3506 cm⁻¹ (Raman microscopy)."], "structure": {"cell": {"a": 10.811, "b": 3.996, "c": 7.202, "beta": 117.46}, "sites": [["Pb", "4i", 0.1716, 0, 0.2379], ["O", "4i", 0.2002, 0, 0.5875], ["H", "4i", 0.1177, 0, 0.6078], ["Cl", "4i", 0.4334, 0, 0.1928]], "relaxed_in": "r²SCAN+rVV10", "starting_structure": "a measured one from the Crystallography Open Database"}, "ground_state": {"method": "r²SCAN+rVV10", "program": "dft", "energy_above_hull_meV_per_atom": 0, "magnetic_order": "none"}, "notes_on_the_results": {"notes": ["Light that passes straight through the layers has indices of 2.083 and 2.150, which differ by 0.066.", "For a field straight across the layers the static permittivity is 15.7. Of the 16.1 that the ions add to the mean permittivity, 6.58 comes from the vibration at 85 cm⁻¹ (kinetic energy 80% Cl and 17% Pb), 4.14 from that at 113 cm⁻¹ (83% Cl and 16% Pb) and 3.84 from that at 78 cm⁻¹ (84% Cl and 16% Pb). The polar vibrations' mean frequency, weighted by what each adds and taken over inverse squares, is 92 cm⁻¹.", "The lowest optical vibration's kinetic energy is 96% Pb, and the highest one's 94% H.", "The structure's symmetry forbids piezoelectricity."]}, "run_times": {"this_property": ["r²SCAN+rVV10 finite-difference Γ-point phonons with their ground state (8 atoms, 72 k-points): 35 s on 16 vCPUs (AMD EPYC).", "r²SCAN DFPT permittivity and Born charges with their ground state (8 atoms, 72 k-points, further k-points of its own for the field's response): 13 s on 16 vCPUs (AMD EPYC).", "Together these used 13 vCPU-minutes."]}}